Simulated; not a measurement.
{"formula": "Mn3Ge", "space_group": "I4/mmm", "property": "relaxed structure and formation energy", "method": {"name": "r²SCAN", "program": "dft", "known_error": "On magnetic metals in our tests, it missed measured formation enthalpies by 0.08 eV per atom and volumes by 2% on average. Its competing phases and elements may have used one too. Put on one zero, their energies agreed within 0.13 meV per atom in nine of ten, but about one magnetic run in fifty ended in another state."}, "notes": ["A learned potential took the relaxation's first steps, and DFT finished it. No distortion of lower symmetry was looked for, except any that an order of spins or orbitals brings, so the crystal may be unstable against one.", "The hull is built from a list of measured and predicted phases of these elements, in the same method. Most of those were relaxed by a learned potential and then loosely by DFT, which in a few left the potential's cell as it was.", "In our tests the cohesive energies of 22 transition metals missed by 0.4 eV per atom on average, and a compound carries its elements' errors in proportion.", "The states at the Fermi level are averaged over about 0.1 eV.", "A label such as Mn1 counts that element's sites, in the structure's order.", "The formation energy is relative to antiferromagnetic δ-Mn (lower in r²SCAN than its usual form) and diamond Ge.", "r²SCAN can give a metal moments that are too large, or that the real one lacks, and can choose the wrong order.", "r²SCAN's large moments on Mn made several metals' volumes over 5% too large in our tests."], "values": {"formation_energy_eV_per_atom": -0.156, "energy_above_hull_meV_per_atom": 0, "cohesive_energy_eV_per_atom": 3.55, "band_gap_eV": 0.0, "states_at_fermi_level_per_eV_per_atom": 0.48, "unenhanced_sommerfeld_coefficient_mJ_per_K2_per_mol_of_atoms": 1.13, "density_g_per_cm3": 7.68, "volume_Å3_per_atom": 12.84, "magnetic_order": "ferrimagnetic", "kind_of_order_is_decided_in_this_method": true, "net_moment_μB_per_formula_unit": 1.17, "dimensions_of_bonding": 3, "is_polar": false, "nearest_neighbours_Å": {"Mn–Ge": 2.62, "Mn–Mn": 2.62}, "neighbours": {"Mn1": "8 Mn at 2.62 Å and 4 Ge at 2.65 Å [cuboctahedron]", "Mn2": "8 Mn (4 at 2.62 and 4 at 2.65 Å) and 4 Ge at 2.62 Å [cuboctahedron]", "Ge": "12 Mn (8 at 2.62 and 4 at 2.65 Å) [cuboctahedron]"}, "shortest_distances_of_other_pairs_Å": {"Ge–Ge": 3.75}, "lowest_mixture_of_other_formulas": [{"formula": "Mn5Ge2", "space_group": "Ibam", "share_of_atoms": 0.583, "formation_energy_eV_per_atom": -0.169, "structure_is_from": "the Materials Project"}, {"formula": "Mn4Ge", "space_group": "I4/m", "share_of_atoms": 0.417, "formation_energy_eV_per_atom": -0.132, "structure_is_from": "our own calculations"}], "energy_above_that_mixture_meV_per_atom": -3}, "measured": ["Measured on Mn3Ge (phase not stated): Sommerfeld coefficient 5.62 mJ/(K²·mol of atoms) (single crystal, fit over 2-15 K, low-temperature specific heat).", "Measured on Mn3Ge (phase not stated): band gap 0 eV (a metal, no gap).", "Measured: saturation moment per atom 0.23 μB (D0_22, 298 K, composition Mn3.4Ge)."], "structure": {"cell": {"a": 3.754, "c": 7.286}, "sites": [["Mn", "2a", 0, 0, 0], ["Mn", "4d", 0, 0.5, 0.25], ["Ge", "2b", 0, 0, 0.5]], "relaxed_in": "r²SCAN", "before_relaxation": {"source": "a calculated one from the Open Quantum Materials Database", "space_group": "I4/mmm", "cell": {"a": 3.719, "c": 6.949}, "sites": [["Mn", "2a", 0, 0, 0], ["Mn", "4d", 0, 0.5, 0.25], ["Ge", "2b", 0, 0, 0.5]]}}, "notes_on_the_results": {"notes": ["Another structure of this formula, one from the Materials Project in space group Pm-3m, lies 24 meV per atom above the crystal.", "The relaxed crystal is itself among the listed phases, one from our own calculations."]}, "run_times": {"relaxation_and_ground_state": ["The learned potential PET-OMat, first guess at the structure, which DFT may not use (4 atoms): 9 s on 4 vCPUs (AMD EPYC).", "r²SCAN single point, 21 runs: from 4 s (4 atoms, 864 k-points, light settings) to 16 s (8 atoms, 432 k-points, spin-polarised, light settings) on 4 vCPUs (AMD EPYC), summing to 3.2 min.", "r²SCAN single point, 4 runs (8 atoms, spin-polarised, light settings): from 5 s (512 k-points) to 7 s (432 k-points) on 16 vCPUs (AMD EPYC), summing to 25 s.", "r²SCAN relaxation, 4 runs (4 atoms, 800 k-points, spin-polarised): from 11 s (2 steps) to 18 s (8 steps) on 4 vCPUs (AMD EPYC), summing to 58 s.", "r²SCAN relaxation, 5 runs (spin-polarised): from 11 s (4 atoms, 3,888 k-points, 5 steps) to 16 s (4 atoms, 4,500 k-points, 5 steps) on 16 vCPUs (AMD EPYC), summing to 69 s.", "r²SCAN single point with band energies (4 atoms, 4,500 k-points, bands at 336 k-points, spin-polarised): 8 s on 16 vCPUs (AMD EPYC).", "Together these used 45 vCPU-minutes."]}}